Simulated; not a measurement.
{"series": "Core levels of the products of the adsorption of oxidants on TiN(111), with a full layer of O in the places of the next N, and H on one O in three", "what_changes": "the oxidant", "about": "These values are gathered from the members' own records, and the series may have further members that aren't given here. A pair of members is compared in the methods that have both. The methods disagree on it if two put it in opposite orders, each by more than any stated margin, and it's otherwise too close to tell if one is within that margin. Signs are counted likewise. A percentage is null where the mean size is within the margin. Agreement between methods doesn't show that they're right.", "quantities": [{"quantity": "O 1s binding energy from the Fermi level, in eV", "methods_and_checks": ["Plane-wave PAW DFT in VASP 6.6.1, as the difference of total energies with and without a core hole, corrected on a surface for the hole's periodic images. Each functional takes the same structure, which r²SCAN+rVV10 in our DFT code relaxed, mostly from a learned potential's proposal. Each element's binding energies are tied to one measured line, so the functionals' agreement on their size shows little, and it's their changes between members that test them. The runs have a frozen core, and on our test molecules r²SCAN's 2p shifts of Al, Si, P and S were on average 6 to 7% larger than all-electron PySCF's, by up to 0.6 eV, and some metals' were off by as large a share or more. A small shift whose initial- and final-state parts nearly cancel can be off by a larger one. A member with unlike atoms of an element gives the sort that its note names. Unless the quantity names an element, that atom can be of another element from one member to the next, as the one that binds comes first. Outside metals each face has its own zero, its vacuum level, so a change of binding energy between faces includes that of their potentials, and spectra wouldn't show it as it stands. Members can differ in their site and coverage, and their own records have the known errors."], "members": [{"member": "H2O2", "note": "1s of O in OH, bonded to H, and to Ti of the surface; its sort is unchecked against measurements", "r²SCAN": 531.82, "RPBE": 531.65, "PBEsol": 531.74}, {"member": "O2", "note": "1s of O in HO2, bonded to H and O, and to Ti of the surface; its sort is unchecked against measurements", "r²SCAN": 533.34, "RPBE": 533.19, "PBEsol": 533.26}, {"member": "O3", "note": "1s of O, bonded to 3 Ti of the surface; its sort is unchecked against measurements", "r²SCAN": 530.66, "RPBE": 530.5, "PBEsol": 530.7}, {"member": "N2O", "note": "1s of O, bonded to Ti of the surface; its sort is unchecked against measurements", "r²SCAN": 529.19, "RPBE": 529.19, "PBEsol": 529.29}], "agreement": {"margin": 0.1, "all methods": {"on_each_member's_sign": {"agree": 4, "disagree": 0}, "on_each_pair's_order": {"agree": 6, "disagree": 0}}, "RPBE against r²SCAN": {"on_each_member's_sign": {"agree": 4, "disagree": 0}, "on_each_pair's_order": {"agree": 6, "disagree": 0}, "mean_difference": -0.12, "mean_absolute_difference_as_percent_of_the_mean_size": 0.0, "mean_absolute_difference_in_changes_between_members_as_percent_of_their_mean_size": 3.8}, "PBEsol against r²SCAN": {"on_each_member's_sign": {"agree": 4, "disagree": 0}, "on_each_pair's_order": {"agree": 6, "disagree": 0}, "mean_difference": -0.005, "mean_absolute_difference_as_percent_of_the_mean_size": 0.0, "mean_absolute_difference_in_changes_between_members_as_percent_of_their_mean_size": 4.8}}}, {"quantity": "shift of the named atom's line from the free molecule's, in eV", "methods_and_checks": ["Plane-wave PAW DFT in VASP 6.6.1, as the difference of total energies with and without a core hole, corrected on a surface for the hole's periodic images. Each functional takes the same structure, which r²SCAN+rVV10 in our DFT code relaxed, mostly from a learned potential's proposal. Each element's binding energies are tied to one measured line, so the functionals' agreement on their size shows little, and it's their changes between members that test them. The runs have a frozen core, and on our test molecules r²SCAN's 2p shifts of Al, Si, P and S were on average 6 to 7% larger than all-electron PySCF's, by up to 0.6 eV, and some metals' were off by as large a share or more. A small shift whose initial- and final-state parts nearly cancel can be off by a larger one. A member with unlike atoms of an element gives the sort that its note names. Unless the quantity names an element, that atom can be of another element from one member to the next, as the one that binds comes first. Outside metals each face has its own zero, its vacuum level, so a change of binding energy between faces includes that of their potentials, and spectra wouldn't show it as it stands. Members can differ in their site and coverage, and their own records have the known errors."], "members": [{"member": "H2O2", "note": "1s of O in OH, bonded to H, and to Ti of the surface; counted from free H2O2's O bonded to H and O; its sort is unchecked against measurements", "r²SCAN": -5.57, "RPBE": -5.85, "PBEsol": -5.68}, {"member": "O3", "note": "1s of O, bonded to 3 Ti of the surface; counted from free O3's O bonded to O; its sort is unchecked against measurements", "r²SCAN": -7.61, "RPBE": -7.73, "PBEsol": -7.52}, {"member": "N2O", "note": "1s of O, bonded to Ti of the surface; counted from free N2O's O bonded to N; its sort is unchecked against measurements", "r²SCAN": -9.13, "RPBE": -9.11, "PBEsol": -8.97}], "agreement": {"margin": 0.1, "all methods": {"on_each_member's_sign": {"agree": 3, "disagree": 0}, "on_each_pair's_order": {"agree": 3, "disagree": 0}}, "RPBE against r²SCAN": {"on_each_member's_sign": {"agree": 3, "disagree": 0}, "on_each_pair's_order": {"agree": 3, "disagree": 0}, "mean_difference": -0.127, "mean_absolute_difference_as_percent_of_the_mean_size": 1.9, "mean_absolute_difference_in_changes_between_members_as_percent_of_their_mean_size": 8.4}, "PBEsol against r²SCAN": {"on_each_member's_sign": {"agree": 3, "disagree": 0}, "on_each_pair's_order": {"agree": 3, "disagree": 0}, "mean_difference": 0.0467, "mean_absolute_difference_as_percent_of_the_mean_size": 1.6, "mean_absolute_difference_in_changes_between_members_as_percent_of_their_mean_size": 7.6}}}, {"quantity": "shift from the substrate's own line, of a surface atom that the species has changed, in eV", "methods_and_checks": ["Plane-wave PAW DFT in VASP 6.6.1, as the difference of total energies with and without a core hole, corrected on a surface for the hole's periodic images. Each functional takes the same structure, which r²SCAN+rVV10 in our DFT code relaxed, mostly from a learned potential's proposal. Each element's binding energies are tied to one measured line, so the functionals' agreement on their size shows little, and it's their changes between members that test them. The runs have a frozen core, and on our test molecules r²SCAN's 2p shifts of Al, Si, P and S were on average 6 to 7% larger than all-electron PySCF's, by up to 0.6 eV, and some metals' were off by as large a share or more. A small shift whose initial- and final-state parts nearly cancel can be off by a larger one. A member with unlike atoms of an element gives the sort that its note names. Unless the quantity names an element, that atom can be of another element from one member to the next, as the one that binds comes first. Outside metals each face has its own zero, its vacuum level, so a change of binding energy between faces includes that of their potentials, and spectra wouldn't show it as it stands. Members can differ in their site and coverage, and their own records have the known errors."], "members": [{"member": "H2O2", "note": "2p3/2 of surface Ti bonded to 3 O, and to 2 O of the species; its sort is unchecked against measurements", "r²SCAN": 1.51, "RPBE": 1.34, "PBEsol": 1.3}, {"member": "O2", "note": "2p3/2 of surface Ti bonded to 3 O, and to 2 O of the species; its sort is unchecked against measurements", "r²SCAN": 1.24, "RPBE": 1.1, "PBEsol": 1.05}, {"member": "O3", "note": "2p3/2 of surface Ti bonded to 3 O, and to 2 O of the species; its sort is unchecked against measurements", "r²SCAN": 1.38, "RPBE": 1.19, "PBEsol": 1.12}, {"member": "N2O", "note": "2p3/2 of surface Ti bonded to 3 O, and to O of the species; its sort is unchecked against measurements", "r²SCAN": 0.83, "RPBE": 0.68, "PBEsol": 0.61}], "agreement": {"margin": 0.1, "all methods": {"on_each_member's_sign": {"agree": 4, "disagree": 0}, "on_each_pair's_order": {"agree": 5, "disagree": 0, "too_close_to_tell": 1}}, "RPBE against r²SCAN": {"on_each_member's_sign": {"agree": 4, "disagree": 0}, "on_each_pair's_order": {"agree": 5, "disagree": 0, "too_close_to_tell": 1}, "mean_difference": -0.162, "mean_absolute_difference_as_percent_of_the_mean_size": 13.1, "mean_absolute_difference_in_changes_between_members_as_percent_of_their_mean_size": 7.8}, "PBEsol against r²SCAN": {"on_each_member's_sign": {"agree": 4, "disagree": 0}, "on_each_pair's_order": {"agree": 5, "disagree": 0, "too_close_to_tell": 1}, "mean_difference": -0.22, "mean_absolute_difference_as_percent_of_the_mean_size": 17.7, "mean_absolute_difference_in_changes_between_members_as_percent_of_their_mean_size": 10.1}}}]}